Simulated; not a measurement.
{"formula": "C20H20CuF6N4P", "space_group": "I-4", "property": "refractive index and optical absorption", "method": {"name": "r²SCAN+rVV10 by independent particles, moved to HSE06's gap, without excitons, local fields, phonons or spin–orbit coupling", "program": "dft", "known_error": "In our tests on three crystals of molecules or rare-gas atoms the refractive index was 6 to 9% too high, partly because their relaxed cells are denser than the measured ones."}, "notes": ["The onsets rest on HSE06's gap, which is too narrow in such crystals, and leave out excitons, which lower a real edge and so take back much of that error, or reverse it. In our two tests, that gap lay 0.3 and 0.4 eV above the measured edge of absorption.", "The remaining notes are on the crystal's structure and ground state.", "r²SCAN+rVV10 puts Cu's and Ag's filled d levels too high, so such a compound's gap is typically 0.6 to 1.1 eV too narrow, and can close."], "values": {"refractive_index_at_long_wavelengths": 1.72, "electronic_permittivity": 2.97, "refractive_index_at_589_nm": 1.78, "refractive_index_at_589_nm_by_polarisation": {"across c": 1.8, "along c": 1.74}, "birefringence_at_long_wavelengths": 0.059, "birefringence_at_589_nm": 0.064, "abbe_number": 14, "onset_of_direct_absorption_at_1_per_μm_eV": 3.32, "onset_above_band_gap_eV": 0.04, "onset_of_direct_absorption_at_10_per_μm_eV": 3.39, "direct_absorption_at_589_nm_per_μm": 0, "efficiency_of_an_ideal_solar_cell_0.5_μm_thick_by_direct_absorption_percent": 2.1}, "structure": {"cell": {"a": 12.279, "c": 6.71}, "sites": [["N", "8g", 0.0768, 0.1072, 0.8273], ["H", "8g", -0.0151, 0.8301, 0.2985], ["H", "8g", -0.0054, 0.2414, 0.937], ["H", "8g", 0.0812, 0.373, 0.7066], ["H", "8g", 0.1071, 0.7285, 0.5243], ["H", "8g", 0.1943, 0.7231, 0.0323], ["Cu", "2a", 0, 0, 0], ["C", "8g", 0.0546, 0.2145, 0.8291], ["C", "8g", 0.0716, 0.847, 0.301], ["C", "8g", 0.1045, 0.288, 0.7022], ["C", "8g", 0.1403, 0.7912, 0.4289], ["C", "8g", 0.1833, 0.2504, 0.5701], ["P", "2c", 0, 0.5, 0.25], ["F", "4f", 0, 0.5, 0.0075], ["F", "8g", 0.0458, 0.3767, 0.2495]], "relaxed_in": "r²SCAN+rVV10", "starting_structure": "a measured one from the Crystallography Open Database"}, "ground_state": {"method": "r²SCAN+rVV10", "program": "dft", "energy_above_hull_meV_per_atom": 195, "magnetic_order": "none"}, "notes_on_the_results": {"notes": ["Every transition is moved up by 1.21 eV, which makes the least direct gap 3.29 eV, as in HSE06. That is also its band gap.", "The transition across r²SCAN+rVV10's least direct gap, at Γ, is weak: its Kane energy 2|p|²/m is 0.05 eV, as a mean over polarisations (0.00 across c and 0.14 along c). The first transition at that point whose mean Kane energy is 1 eV or more lies 2.68 eV higher.", "The polarisations' onsets lie close together: their spread, from where one reaches 1 per μm to where all do, is 0.07 eV.", "Up to 10 eV, the mean ε₂, smoothed by 0.1 eV, has 6 peaks, of which the lowest in energy and the most prominent are 2.4 at 3.5 eV, 1.7 at 4.3 eV, 5.5 at 6.1 eV and 5.8 at 6.9 eV.", "The remaining notes are on the crystal's structure and ground state.", "Its volume ends 6% smaller than in the measured structure from which it began. The calculation leaves out thermal and zero-point expansion."]}, "run_times": {"this_property": ["HSE06 single point with band energies (52 atoms, 24 k-points, bands at 1 k-point): 43 s on 16 vCPUs (AMD EPYC).", "r²SCAN+rVV10 single point with independent-particle optics (52 atoms, 45 k-points, 217 bands, k·p interpolation between the k-points): 39 s on 16 vCPUs (AMD EPYC).", "r²SCAN+rVV10 single point with independent-particle optics (52 atoms, 45 k-points, 1 k-point for the optics, 67 empty bands): 38 s on 16 vCPUs (AMD EPYC).", "Together these used 32 vCPU-minutes."]}}